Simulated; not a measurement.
{"formula": "Rb4RuO4", "space_group": "I4/m", "property": "a calculation that gave no result", "of": {"calculation": "magnetocrystalline anisotropy", "settings": {"functional": "r2SCAN", "self-consistent": false}}, "method": {"name": "magnetocrystalline anisotropy, for the crystal as relaxed in r²SCAN", "program": "dft"}, "notes": ["The remaining notes are on the crystal's structure and ground state.", "r²SCAN can choose the wrong magnetic order, or give one to a crystal that really has none."], "caution": "The crystal's structure or ground state is in some doubt; see the notes after the results.", "structure": {"cell": {"a": 8.136, "c": 5.655}, "sites": [["Rb", "8h", 0.2059, 0.4034, 0], ["Ru", "2a", 0, 0, 0], ["O", "8h", 0.0703, 0.7776, 0]], "relaxed_in": "r²SCAN", "starting_structure": "a calculated one from the Alexandria database"}, "ground_state": {"method": "r²SCAN", "program": "dft", "energy_above_hull_meV_per_atom": 0, "magnetic_order": "antiferromagnetic"}, "notes_on_the_results": {"notes": ["The anisotropy is not settled, since second variation couldn't be solved, and self-consistent runs alone aren't made for an order of so low a symmetry. The finest k-mesh has 60 points, with a smearing of 0.05 eV.", "The remaining notes are on the crystal's structure and ground state.", "Without a U, the gap in r²SCAN of a compound with moments on an open d shell can be several times too narrow.", "The ground state leaves out spin–orbit coupling, which is strong on Ru, and can change or remove the moments, and with them the order and any gap."]}, "run_times": {"this_calculation": ["r²SCAN single point with force-theorem magnetic anisotropy, stopped by an error (18 atoms, 60 k-points, spin-polarised): 3.1 min on 16 vCPUs (Intel Xeon).", "r²SCAN single point (18 atoms, 60 k-points, spin-polarised): 55 s on 16 vCPUs (Intel Xeon).", "pymatgen, Ewald sums of magnetic dipoles: 1 s on 4 vCPUs (AMD EPYC).", "Together these used 65 vCPU-minutes."]}}